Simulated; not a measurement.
{"formula": "Gd2Mo4O15", "space_group": "P-1", "property": "vacancy", "of": {"defect": "O vacancy", "site": ["O", "2i", 0.1085, 0.8783, 0.1671], "charge": 0}, "method": {"name": "r²SCAN supercell, relaxed in a fixed cell", "program": "dft", "known_error": "In 25 pure metals the vacancy's energy was 0.3 eV from the measured one on average and up to 1.1 eV off, and O's in twelve oxides 0.8 eV and up to 1.9; no alloy or metallic compound was checked, and of magnetic compounds only two oxides, whose O vacancies were 0.3 and 0.9 eV too high."}, "notes": ["It is in an antiferromagnetic supercell of 126 atoms that repeats every 11.8 Å.", "In the compound the chemical potential of O is at most its element's, and wherever it is lower, the vacancy costs less by as much.", "Only the neutral defect was calculated, though in a crystal with a gap a charged one may cost less.", "An element's sites are numbered in the order in which the structure lists them.", "The remaining notes are on the crystal's structure and ground state.", "The gap in r²SCAN is typically 20 to 30% too narrow, by our tests.", "r²SCAN can choose the wrong magnetic order, or give one to a crystal that really has none."], "caution": "The crystal's structure or ground state is in some doubt; see the notes after the results.", "structure": {"cell": {"a": 9.344, "b": 10.924, "c": 11.472, "alpha": 104.42, "beta": 109.26, "gamma": 108.98}, "sites": [["Gd", "2i", 0.2142, 0.5561, 0.5894], ["Gd", "2i", 0.2355, 0.7239, 0.1754], ["Gd", "2i", 0.3358, 0.1598, 0.7981], ["Mo", "2i", 0.0664, 0.3687, 0.2023], ["Mo", "2i", 0.0859, 0.8115, 0.4473], ["Mo", "2i", 0.0885, 0.032, 0.1818], ["Mo", "2i", 0.2666, 0.4823, 0.9188], ["Mo", "2i", 0.4153, 0.2771, 0.5187], ["Mo", "2i", 0.4765, 0.0654, 0.1337], ["O", "1a", 0, 0, 0], ["O", "2i", 0.0301, 0.4349, 0.3419], ["O", "2i", 0.0339, 0.6594, 0.4881], ["O", "2i", 0.0529, 0.4204, 0.8865], ["O", "2i", 0.0954, 0.0049, 0.8013], ["O", "2i", 0.1034, 0.1993, 0.666], ["O", "2i", 0.1085, 0.8783, 0.1671], ["O", "2i", 0.1199, 0.7132, 0.9491], ["O", "2i", 0.1485, 0.2452, 0.2251], ["O", "2i", 0.1892, 0.9655, 0.5939], ["O", "2i", 0.2197, 0.51, 0.1984], ["O", "2i", 0.2271, 0.8078, 0.3774], ["O", "2i", 0.2453, 0.1178, 0.3807], ["O", "2i", 0.2896, 0.5169, 0.7825], ["O", "2i", 0.3259, 0.1103, 0.1653], ["O", "2i", 0.3344, 0.3545, 0.9448], ["O", "2i", 0.3324, 0.786, 0.7524], ["O", "2i", 0.3409, 0.4035, 0.5474], ["O", "2i", 0.3836, 0.6447, 0.0655], ["O", "2i", 0.4156, 0.0596, 0.9602], ["O", "2i", 0.4159, 0.6649, 0.5213], ["O", "2i", 0.4535, 0.9268, 0.198], ["O", "2i", 0.4739, 0.2353, 0.6619]], "relaxed_in": "r²SCAN", "starting_structure": "a measured one from the Crystallography Open Database"}, "values": {"formation_energy_with_its_atom_put_in_its_element_eV": 3.19, "the_same_with_no_atom_moved_eV": 4.46, "element_as": "O₂ molecules", "change_of_net_moment_muB": 0.0}, "ground_state": {"method": "r²SCAN", "program": "dft", "energy_above_hull_meV_per_atom": 0, "magnetic_order": "antiferromagnetic", "kind_of_order_is_decided_in_this_method": false}, "notes_on_the_results": {"notes": ["Of the sites that DFT relaxed, the cheapest is O7.", "Relaxing moves the nearest atom, Mo, by 0.18 Å outwards. The distances that shorten by 0.4 Å or more, to under 3.6 Å, are 1 Gd–O from 4.07 to 3.56 Å, 1 Mo–O from 4.11 to 3.53 Å, 1 O–O from 3.34 to 2.94 Å, 2 O–O from 3.87 to 3.16 Å and 1 O–O from 4.42 to 3.30 Å. Further out, 2 O move by 0.7 to 0.9 Å.", "The crystal's gap in r²SCAN is 2.80 eV, and the vacancy leaves 1.0 electrons in it, about 2.2 eV above the valence band, and 1.0 electrons in levels about 0.2 eV under the conduction band. In so small a cell, the vacancy's energy can lie 0.5 eV from a lone one's.", "A learned potential (PET-OMat) gave DFT its first guesses, and found no other low minimum by pushing the atoms around this vacancy. From the undistorted crystal, DFT reached the same energy. Also relaxed: O5 from its first guess, at the same energy (its largest move is O's 1.85 Å, its shortest new contact is Gd–O at 2.46 Å and its highest filled level lies about 2.6 eV above the valence band); O5 from the undistorted crystal, 0.02 eV higher (its largest move is O's 1.92 Å, its shortest new contact is Gd–O at 2.42 Å and its highest filled level lies about 2.6 eV above the valence band); O12 from a pushed guess, 0.55 eV higher (its largest move is O's 1.38 Å, its shortest new contact is Mo–O at 1.89 Å and its highest filled level lies about 2.7 eV above the valence band); O20 from its first guess, 1.02 eV higher; O15, 1.05 eV higher; O22 from the undistorted crystal, 1.26 eV higher; O20 from the undistorted crystal, 1.30 eV higher; O19 from its first guess, 1.47 eV higher; O19 from the undistorted crystal, 1.56 eV higher; O17 from the undistorted crystal, 1.80 eV higher. Further sites were relaxed only with that potential, which puts O4, O1, O8 and 12 more higher, though it can misrank them.", "The remaining notes are on the crystal's structure and ground state.", "The magnetic order is undecided, since the lowest states are too close to rank with confidence."]}, "run_times": {"this_property": ["The learned potential PET-OMat, relaxations of a supercell with a vacancy (125 atoms, 23 defect positions): 7.5 min on 16 vCPUs (Intel Xeon).", "r²SCAN relaxation in a fixed cell, 20 runs (4 k-points, spin-polarised): from 3.5 min (126 atoms, 8 steps) to 13 min (125 atoms, 28 steps) on 16 vCPUs (AMD EPYC), summing to 2.2 h.", "r²SCAN single point, 21 runs (spin-polarised): from 50 s (63 atoms, 8 k-points) to 4.5 min (125 atoms, 12 k-points) on 16 vCPUs (AMD EPYC), summing to 42 min.", "Together these used 48 vCPU-hours.", "Its runs, timed or not, include those on the perfect crystal, but not any shared ones behind its element's energy."]}}